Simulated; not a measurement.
{"formula": "NaC2O3N2H3", "space_group": "P2_1/m", "property": "dielectric response", "method": {"name": "r²SCAN perturbation theory, at 0 K", "program": "dft"}, "notes": ["Harmonic stretches of bonds to H lie several per cent above the real ones.", "Any group that turns in the real crystal, and would add to the static permittivity, is held here in one orientation.", "The indices and the reflectance, at normal incidence, hold well below the gap and above the vibrations, and the polarisability is by Clausius and Mossotti's relation. A single permittivity is a mean over directions, and the single index and the reflectance follow from the mean electronic permittivity. The principal indices are listed lowest first, and the birefringence is their spread.", "Tensors have x along a and y in the plane of a and b, and a Born tensor is that of the atom at its site's listed position, with a row for each direction of the field. An element's sites are numbered in the structure's order.", "The listed frequencies are harmonic, at Γ and transverse, with each degenerate set given once. Stability away from Γ wasn't calculated.", "The remaining notes are on the crystal's structure and ground state.", "The gap in r²SCAN is typically 20 to 30% too narrow, by our tests."], "values": {"static_permittivity": 5.13, "electronic_permittivity": 2.94, "ionic_permittivity": 2.19, "refractive_index": 1.71, "principal_refractive_indices": [1.407, 1.606, 2.063], "birefringence": 0.657, "reflectance_below_the_gap": 0.069, "electronic_polarisability_Å3_per_formula_unit": 10.3, "static_permittivity_tensor": [[4.44, 0, -1.28], [0, 3.18, 0], [-1.28, 0, 7.76]], "electronic_permittivity_tensor": [[2.75, 0, -0.51], [0, 1.98, 0], [-0.51, 0, 4.08]], "born_charges_e": [{"site": "Na", "mean": 1.29, "tensor": [[1.21, 0.08, -0.18], [0.02, 1.06, 0.01], [0.21, -0.18, 1.6]]}, {"site": "C1", "mean": 0.37, "tensor": [[-0.01, 0, 0.18], [0, 0.07, 0], [0.5, 0, 1.06]]}, {"site": "C2", "mean": -0.68, "tensor": [[-0.28, 0, 0.51], [0, -0.09, 0], [0.2, 0, -1.67]]}, {"site": "O1", "mean": -1.26, "tensor": [[-2.13, 0, 0.36], [0, -0.49, 0], [1.19, 0, -1.17]]}, {"site": "O2", "mean": -1.1, "tensor": [[-1.77, 0, 0.34], [0, -0.42, 0], [1.85, 0, -1.12]]}, {"site": "O3", "mean": -1.63, "tensor": [[-1.07, 0, 0.04], [0, -0.56, 0], [-0.85, 0, -3.25]]}, {"site": "N1", "mean": -0.26, "tensor": [[0.95, 0, -0.16], [0, -0.45, 0], [-1.63, 0, -1.27]]}, {"site": "N2", "mean": 1.95, "tensor": [[2.14, 0, -0.45], [0, 0.1, 0], [-0.63, 0, 3.62]]}, {"site": "H1", "mean": 0.14, "tensor": [[0.21, 0, 0.09], [0, 0.17, 0], [-0.01, 0, 0.05]]}, {"site": "H2", "mean": 1.0, "tensor": [[0.52, 0, -0.75], [0, 0.36, 0], [-0.8, 0, 2.11]]}, {"site": "H3", "mean": 0.17, "tensor": [[0.23, 0, 0.02], [0, 0.25, 0], [-0.03, 0, 0.04]]}], "infrared_active_frequencies_cm-1": [93, 107, 128, 145, 161, 174, 193, 201, 205, 245, 253, 283, 356, 546, 579, 676, 707, 763, 819, 846, 932, 951, 1040, 1190, 1213, 1309, 1383, 1514, 1547, 1646, 3153, 3188, 3258], "permittivity_that_each_adds": [0.0, 0.04, 0.02, 0.02, 0.01, 0.54, 0.14, 0.38, 0.02, 0.11, 0.01, 0.08, 0.24, 0.0, 0.04, 0.02, 0.0, 0.0, 0.02, 0.02, 0.01, 0.11, 0.08, 0.06, 0.01, 0.01, 0.0, 0.07, 0.03, 0.01, 0.08, 0.0, 0.0], "other_optical_frequencies_cm-1": [80, 92, 106, 121, 146, 153, 165, 240, 282, 350, 547, 579, 676, 709, 762, 827, 866, 940, 943, 1046, 1189, 1214, 1309, 1383, 1509, 1558, 1643, 3152, 3189, 3258], "highest_polar_longitudinal_frequency_cm-1": 3260}, "structure": {"cell": {"a": 4.983, "b": 6.316, "c": 7.29, "beta": 107.07}, "sites": [["Na", "2a", 0, 0, 0], ["C", "2e", 0.2262, 0.25, 0.44], ["C", "2e", 0.4515, 0.25, 0.6116], ["O", "2e", 0.1673, 0.25, 0.809], ["O", "2e", 0.5348, 0.25, 0.2719], ["O", "2e", 0.6276, 0.25, 0.935], ["N", "2e", 0.2541, 0.25, 0.2685], ["N", "2e", 0.4093, 0.25, 0.7826], ["H", "2e", 0.011, 0.25, 0.4447], ["H", "2e", 0.5339, 0.25, 0.1355], ["H", "2e", 0.6684, 0.25, 0.6138]], "relaxed_in": "r²SCAN", "starting_structure": "a measured one from the Crystallography Open Database"}, "ground_state": {"method": "r²SCAN", "program": "dft", "energy_above_hull_meV_per_atom": 579, "magnetic_order": "none"}, "notes_on_the_results": {"notes": ["Of the 2.19 that the ions add to the mean permittivity, 0.54 comes from the vibration at 174 cm⁻¹ (kinetic energy 79% Na and 13% O), 0.38 from that at 201 cm⁻¹ (81% Na and 11% O) and 0.24 from that at 356 cm⁻¹ (74% O). The polar vibrations' mean frequency, weighted by what each adds and taken over inverse squares, is 238 cm⁻¹. That leaves out those under 174 cm⁻¹, which together add only 0.10.", "The lowest optical vibration's kinetic energy is 47% O, 27% N and 23% C, and the highest one's 92% H.", "The structure's symmetry forbids piezoelectricity."], "on_the_method": {"known_error": "In our tests against measurements, in r²SCAN, electronic permittivities of main-group and closed-shell compounds were typically 4% too high (65 crystals), and static ones under 20 were 4% off (85, mostly measured at room temperature), but no tested crystal was molecular or hydrogen-bonded."}}, "run_times": {"this_property": ["r²SCAN DFPT Γ-point phonons, permittivity and Born charges with their ground state (22 atoms, 72 k-points, further k-points of its own for the field's response): 38 s on 16 vCPUs (AMD EPYC)."]}}